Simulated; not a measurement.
{"formula": "Pb2V2O5(SeO3)2", "space_group": "P-1", "property": "the band gap as a Kohn–Sham gap plus an explicit derivative discontinuity", "method": {"name": "the GLLB-SC potential, starting from the crystal as relaxed in r²SCAN", "program": "GPAW 26.7.0", "run_in": "GLLB-SC", "in_general": "Kuisma and colleagues' potential (2010) models exact exchange, and jumps when an electron is added. It runs self-consistently on the ground state's structure, in any antiferromagnetic order, without spin–orbit coupling. Against measured gaps (Tran and Blaha's list, 2017), at measured cells, ours err by 0.35 eV without bias for 29 common s–p semiconductors. They average 0.8 eV too high for 19 wide-gap insulators, and 0.9 too low for four copper(I) compounds. GPAW gives the levels and the discontinuity, and our own scripts find the band edges. Any check in JDFTx uses pseudopotentials from an atomic solver of our own, since it can't read GPAW's files."}, "values": {"band_gap_in_GLLB-SC_in_eV": 3.49, "excess_of_the_least_direct_gap_over_the_band_gap_in_GLLB-SC_in_eV": 0.03}, "structure": {"cell": {"a": 6.864, "b": 7.191, "c": 9.865, "alpha": 96.62, "beta": 93.55, "gamma": 95.54}, "sites": [["Pb", "2i", 0.1308, 0.4494, 0.2516], ["Pb", "2i", 0.1761, 0.1435, 0.8937], ["V", "2i", 0.333, 0.9433, 0.2474], ["V", "2i", 0.3403, 0.8387, 0.5507], ["Se", "2i", 0.3347, 0.661, 0.9525], ["Se", "2i", 0.3407, 0.4032, 0.5993], ["O", "2i", 0.119, 0.75, 0.9224], ["O", "2i", 0.1204, 0.7327, 0.532], ["O", "2i", 0.1345, 0.7827, 0.2253], ["O", "2i", 0.23, 0.3945, 0.7458], ["O", "2i", 0.2575, 0.1216, 0.1764], ["O", "2i", 0.2659, 0.471, 0.0364], ["O", "2i", 0.3328, 0.0226, 0.4328], ["O", "2i", 0.3666, 0.9745, 0.7078], ["O", "2i", 0.4472, 0.7008, 0.3709], ["O", "2i", 0.4512, 0.819, 0.0893], ["O", "2i", 0.4609, 0.6306, 0.6261]], "relaxed_in": "r²SCAN", "starting_structure": "a measured one from the Crystallography Open Database"}, "notes_on_the_results": {"notes": ["Band gap in GLLB-SC, by GPAW, on the structure that r²SCAN gave: 3.49 eV, indirect, from a point near k = (0.29, 0.14, −0.47) to a point near k = (−0.42, 0.38, 0.37). The least direct gap is 3.52 eV, at a point near k = (−0.53, 0.32, 0.43). Here k is in the reciprocal axes of the conventional cell.", "The Kohn–Sham levels lie 2.75 eV apart, and the derivative discontinuity raises the empty ones by 0.74 eV.", "Band gap in r²SCAN itself, by our DFT code in the ground state: 2.65 eV, indirect, from a point near k = (0.34, 0.11, −0.43) to a point near k = (−0.44, 0.37, 0.36)."]}, "run_times": {"this_calculation": ["GPAW, GLLB-SC ground state and band-edge search (34 atoms, 24 k-points): 47 min on 16 vCPUs (AMD EPYC)."]}}